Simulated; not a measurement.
{"formula": "BaMg3GeN4", "space_group": "Cm", "property": "refractive index and optical absorption", "method": {"name": "r²SCAN by independent particles, moved to HSE06's gap, without excitons, local fields, phonons or spin–orbit coupling", "program": "dft", "known_error": "In our tests on 54 crystals with direct gaps over 1.2 eV, it missed the refractive index measured below the gap by 3% on average, while Abbe numbers were about a quarter too high, and absorption near the edge was often only half the measured."}, "notes": ["The onsets share the error of HSE06's gap. In our tests on 150 semiconductors to which it gave 1 to 4 eV, HSE06 missed the measured gap by 0.3 eV on average, and was up to about 1 eV too narrow in ionic ones.", "The remaining notes are on the crystal's structure and ground state.", "The gap in r²SCAN is typically 20 to 30% too narrow, by our tests."], "values": {"refractive_index_at_long_wavelengths": 2.28, "electronic_permittivity": 5.18, "refractive_index_at_589_nm": 2.4, "refractive_index_at_589_nm_by_polarisation": {"along c": 2.37, "along b": 2.4, "perpendicular to the bc plane": 2.42}, "birefringence_at_long_wavelengths": 0.017, "birefringence_at_589_nm": 0.043, "abbe_number": null, "onset_of_direct_absorption_at_1_per_μm_eV": 2.85, "onset_above_band_gap_eV": 0.13, "onset_of_direct_absorption_at_10_per_μm_eV": 3.51, "direct_absorption_at_589_nm_per_μm": 0, "efficiency_of_an_ideal_solar_cell_0.5_μm_thick_by_direct_absorption_percent": 6.7}, "structure": {"cell": {"a": 11.927, "b": 3.425, "c": 8.448, "beta": 134.58}, "sites": [["Ba", "2a", 0, 0, 0], ["Mg", "2a", 0.1858, 0, 0.5604], ["Mg", "2a", 0.3807, 0, 0.202], ["Mg", "2a", 0.6517, 0, 0.8329], ["Ge", "2a", 0.8116, 0, 0.4483], ["N", "2a", 0.259, 0, 0.8624], ["N", "2a", 0.4059, 0, 0.6244], ["N", "2a", 0.6205, 0, 0.3739], ["N", "2a", 0.7862, 0, 0.2087]], "relaxed_in": "r²SCAN", "starting_structure": "a calculated one, made by putting other elements into a structure from the Materials Project or the Crystallography Open Database and relaxing it with the learned potential PET-OMat"}, "ground_state": {"method": "r²SCAN", "program": "dft", "energy_above_hull_meV_per_atom": 17, "magnetic_order": "none"}, "notes_on_the_results": {"notes": ["Every transition is moved up by 0.70 eV, which makes the least direct gap 2.72 eV, as in HSE06. That is also its band gap.", "The transition across r²SCAN's least direct gap, at Γ, is weak: its Kane energy 2|p|²/m is 0.84 eV, as a mean over polarisations. The first transition at that point whose mean Kane energy is 1 eV or more lies 0.14 eV higher.", "Some polarisation reaches 1 per μm at 2.75 eV, and at 3.07 eV all of them do, a spread of 0.32 eV. The first polarisation lies along b and the last along c, 90° apart.", "Up to 10 eV, the mean ε₂, smoothed, has peaks of 2.0 at 3.7 eV, 5.4 at 5.2 eV, 6.3 at 6.3 eV and 6.2 at 8.9 eV.", "The mean index rises by 0.1180 from 656 to 486 nm, for an Abbe number of 11.8, which doesn't count, since the crystal absorbs at or near those wavelengths.", "Sunlight (AM1.5G) offers 3.8 mA/cm² above the band gap of 2.72 eV, of which a film 500 nm thick on a mirror, with no reflection at its front, absorbs 3.0. With only the radiative loss of a perfect absorber with that gap, a film's efficiency would be 6.7%."]}, "run_times": {"this_property": ["HSE06 single point with band energies (9 atoms, 81 k-points, bands at 8 k-points): 17 s on 16 vCPUs (AMD EPYC).", "r²SCAN single point with independent-particle optics, 2 runs (9 atoms, 160 k-points): 22 s (1 k-point for the optics, 19 empty bands) and 6.9 min (33 empty bands) on 4 vCPUs (AMD EPYC).", "Together these used 34 vCPU-minutes."]}}